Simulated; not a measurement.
{"formula": "CaLaMgTaO6", "space_group": "Pc", "property": "Bader charges", "method": {"name": "r²SCAN, with Bader's analysis of the density", "program": "our DFT code", "known_error": "In our tests on over 100 crystals, our DFT code's and VASP's mean charges of an element differed by 0.01 e in the median, and by about 0.3 e at most, in perchlorates, where our DFT code's match a calculation with all the electrons."}, "notes": ["A Bader charge is not an oxidation state: in a salt it's usually smaller, and in an alloy it also counts how the atoms share the space.", "Our own script averages the atoms' charges, and gives any maximum of the density on a bond between two like atoms of a non-metal or metalloid to those atoms.", "The values leave out spin–orbit coupling.", "The remaining notes are on the crystal's structure and ground state.", "In a wide-gap oxide of Ti, V, Nb, Ta, Mo or W, the gap in r²SCAN is typically 0 to 15% below the measured edge of absorption, by our tests."], "values": {"mean_charges_e": {"Ca": 1.61, "La": 2.15, "Mg": 1.76, "Ta": 2.97, "O": -1.41}, "mean_basin_volumes_Å3": {"Ca": 11.8, "La": 17.5, "Mg": 4.5, "Ta": 8.8, "O": 13.4}}, "structure": {"cell": {"a": 5.54, "b": 5.644, "c": 9.63, "beta": 125.04}, "sites": [["Ca", "2a", 0, 0.2026, 0], ["La", "2a", 0.4777, 0.2885, 0.4974], ["Mg", "2a", 0.2373, 0.2501, 0.7493], ["Ta", "2a", 0.7358, 0.2481, 0.2473], ["O", "2a", 0.0648, 0.0441, 0.2923], ["O", "2a", 0.4036, 0.4478, 0.2035], ["O", "2a", 0.4879, 0.0357, 0.7024], ["O", "2a", 0.5854, 0.2736, 0.0053], ["O", "2a", 0.8976, 0.2211, 0.4927], ["O", "2a", 0.9841, 0.465, 0.7983]], "relaxed_in": "r²SCAN", "starting_structure": "a calculated one from the Materials Project"}, "ground_state": {"method": "r²SCAN", "program": "our DFT code", "energy_above_hull_meV_per_atom": 0, "magnetic_order": "none"}, "run_times": {"this_property": ["Our DFT code, r²SCAN single point with Bader charges (20 atoms, 150 k-points): 20 s on 16 vCPUs (AMD EPYC)."]}}